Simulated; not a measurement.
{"series": "A molecule parts over two of the surface's atoms (the proton's relay: none; the surface: hydroxylated monoclinic HfO₂(001), with 7.6 bridging OH per nm²; the atoms to which its halves are drawn: Hf and O)", "what_changes": "the etchant", "about": "These values are gathered from the members' own records, and the series may have further members that aren't given here. A pair of members is compared in the methods that have both. The methods disagree on it if two put it in opposite orders, each by more than any stated margin, and it's otherwise too close to tell if one is within that margin. Signs are counted likewise. A percentage is null where the mean size is within the margin. Agreement between methods doesn't show that they're right.", "quantities": [{"quantity": "the largest rise on the whole way from the reactants to the products, any desorption included, in eV", "methods_and_checks": ["Plane-wave PAW DFT on slabs in the DFT code, with no zero-point terms. A learned potential proposed the structures, r²SCAN+rVV10 converged them, and any other method is a single point on those. This sort of step hasn't been checked against measurements. Where 17 saddles from the same search were set against experiments, mostly for small molecules on silicon and metals, r²SCAN+rVV10's energy from the gas was off by 0.38 eV on average (70% of their mean size), and too low in 16. RPBE has no dispersion term, so can put a state that dispersion binds, as it does a large adsorbed molecule, far too high. The methods' agreement is therefore also counted without it."], "members": [{"member": "HBr", "note": "No saddle was found.", "r²SCAN+rVV10": 0.0}, {"member": "HCl", "note": "A path with no barrier was found. The rise from the adsorbed complex is unknown."}, {"member": "HF", "note": "No saddle was found.", "r²SCAN+rVV10": 0.0}]}, {"quantity": "the reaction energy, in eV", "methods_and_checks": ["Plane-wave PAW DFT on slabs in the DFT code, with no zero-point terms. A learned potential proposed the structures, r²SCAN+rVV10 converged them, and any other method is a single point on those. This sort of step hasn't been checked against measurements. Where 17 saddles from the same search were set against experiments, mostly for small molecules on silicon and metals, r²SCAN+rVV10's energy from the gas was off by 0.38 eV on average (70% of their mean size), and too low in 16. RPBE has no dispersion term, so can put a state that dispersion binds, as it does a large adsorbed molecule, far too high. The methods' agreement is therefore also counted without it."], "members": [{"member": "HBr", "note": "Its path ends as Br (on 1 Hf) + H (on 1 O).", "r²SCAN+rVV10": -1.66, "HSE06-D3(BJ)": -1.76, "rev-vdW-DF2": -1.39, "RPBE": -0.74, "ωB97M-V": -1.7}, {"member": "HCl", "note": "Its path ends as Cl (on 1 Hf) + H (on 1 O).", "r²SCAN+rVV10": -1.6, "HSE06-D3(BJ)": -1.64, "rev-vdW-DF2": -1.35, "RPBE": -0.73, "ωB97M-V": -1.64}, {"member": "HF", "note": "Its path ends as F (on 1 Hf) + H (on 1 O).", "r²SCAN+rVV10": -1.67, "HSE06-D3(BJ)": -1.53, "rev-vdW-DF2": -1.42, "RPBE": -0.93, "ωB97M-V": -1.65}], "agreement": {"margin": 0.03, "all methods but RPBE": {"on_each_member's_sign": {"agree": 3, "disagree": 0}, "on_each_pair's_order": {"agree": 1, "disagree": 1, "too_close_to_tell": 1}}, "all methods": {"on_each_member's_sign": {"agree": 3, "disagree": 0}, "on_each_pair's_order": {"agree": 0, "disagree": 2, "too_close_to_tell": 1}}, "HSE06-D3(BJ) against r²SCAN+rVV10": {"on_each_member's_sign": {"agree": 3, "disagree": 0}, "on_each_pair's_order": {"agree": 1, "disagree": 1, "too_close_to_tell": 1}, "mean_difference": 0.0, "mean_absolute_difference_as_percent_of_the_mean_size": 5.7, "mean_absolute_difference_in_changes_between_members_as_percent_of_their_mean_size": 342.9}, "rev-vdW-DF2 against r²SCAN+rVV10": {"on_each_member's_sign": {"agree": 3, "disagree": 0}, "on_each_pair's_order": {"agree": 2, "disagree": 0, "too_close_to_tell": 1}, "mean_difference": 0.257, "mean_absolute_difference_as_percent_of_the_mean_size": 15.6, "mean_absolute_difference_in_changes_between_members_as_percent_of_their_mean_size": 28.6}, "ωB97M-V against r²SCAN+rVV10": {"on_each_member's_sign": {"agree": 3, "disagree": 0}, "on_each_pair's_order": {"agree": 1, "disagree": 0, "too_close_to_tell": 2}, "mean_difference": -0.02, "mean_absolute_difference_as_percent_of_the_mean_size": 2.0, "mean_absolute_difference_in_changes_between_members_as_percent_of_their_mean_size": 85.7}, "RPBE against r²SCAN+rVV10": {"on_each_member's_sign": {"agree": 3, "disagree": 0}, "on_each_pair's_order": {"agree": 1, "disagree": 0, "too_close_to_tell": 2}, "mean_difference": 0.843, "mean_absolute_difference_as_percent_of_the_mean_size": 51.3, "mean_absolute_difference_in_changes_between_members_as_percent_of_their_mean_size": 257.1}}}]}